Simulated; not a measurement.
{"formula": "NbS2Br2", "space_group": "P-1", "property": "effective masses", "method": {"name": "r²SCAN+rVV10 without spin–orbit coupling or phonons, as the bare bands' conductivity masses, averaged over each edge's carriers at 300 K", "program": "The DFT code and BoltzTraP2 26.3.1", "known_error": "In our tests against HSE06 with spin–orbit coupling, r²SCAN's mean masses were 8% off for the electrons of 12 semiconductors and 13% off for the holes of nine, which were mostly too light."}, "notes": ["A carrier's mass is the harmonic mean over directions.", "The distance to the next band is the least at one k-point, among the states within 0.1 eV of the edge.", "Coordinates of k are in the reciprocal axes of the conventional cell.", "The remaining notes are on the crystal's structure and ground state.", "The gap in r²SCAN+rVV10 is typically 20 to 30% too narrow, by our tests."], "values": {"electron_mass_mₑ": 1.5, "electron_masses_by_direction_mₑ": {"at 6° from [1−10]": 0.71, "at 3° from [110]": 1.8, "at 5° from the normal to the ab plane": 14}, "electron_mass_within_layers_mₑ": 1.0, "electron_density_of_states_mass_mₑ": 2.9, "effective_density_of_conduction_states_at_300_K_per_cm3": 1.3e+20, "conduction_bottom_at": "near k = (0.51, 0.48, 0.2)", "distance_to_the_next_conduction_band_eV": 0.44, "hole_mass_mₑ": 2.9, "hole_masses_by_direction_mₑ": {"at 3° from c": 1.3, "at 24° from [110]": 5.0, "at 11° from the normal to the ac plane": 10}, "hole_mass_within_layers_mₑ": 4.9, "hole_density_of_states_mass_mₑ": 5.0, "effective_density_of_valence_states_at_300_K_per_cm3": 2.8e+20, "valence_top_at": "near k = (0.35, 0.3, 0.5)", "distance_to_the_next_valence_band_eV": 0.74}, "structure": {"cell": {"a": 6.562, "b": 6.569, "c": 7.264, "alpha": 89.91, "beta": 67.38, "gamma": 60.47}, "sites": [["Nb", "2i", 0.1269, 0.1244, 0.4991], ["S", "2i", 0.1466, 0.9406, 0.1879], ["S", "2i", 0.2009, 0.7604, 0.6344], ["Br", "2i", 0.2446, 0.4179, 0.2647], ["Br", "2i", 0.348, 0.1792, 0.7353]], "relaxed_in": "r²SCAN+rVV10", "starting_structure": "a calculated one from the Materials Project"}, "ground_state": {"method": "r²SCAN+rVV10", "program": "dft", "energy_above_hull_meV_per_atom": 0, "magnetic_order": "none"}, "run_times": {"this_property": ["r²SCAN+rVV10 single point with band energies, 5 runs (10 atoms, 48 k-points): from 10 s (bands at 141 k-points) to 12 s (bands at 320 k-points) on 16 vCPUs (AMD EPYC), summing to 54 s.", "r²SCAN+rVV10 single point with band energies (10 atoms, 48 k-points, bands at 2 k-points): 8 s on 4 vCPUs (AMD EPYC).", "BoltzTraP2, band interpolation and Boltzmann transport (10 atoms, 3 bands, 644 irreducible k-points): 17 s on 4 vCPUs (AMD EPYC).", "Together these used 16 vCPU-minutes."]}}